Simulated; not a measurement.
{"series": "Ions by the loss of F from SiFₙ(NH3), in the gas", "what_changes": "the number of F ligands, n", "about": "These values are gathered from the members' own records, and the series may have further members that aren't given here. A pair of members is compared in the methods that have both. The methods disagree on it if two put it in opposite orders, each by more than any stated margin, and it's otherwise too close to tell if one is within that margin. Signs are counted likewise. A percentage is null where the mean size is within the margin. Agreement between methods doesn't show that they're right.", "quantities": [{"quantity": "the threshold at 0 K of dissociative attachment, with the electron on what is lost, in eV"}, {"quantity": "the threshold at 0 K of dissociative ionisation, in eV", "methods_and_checks": ["A threshold is the least energy that an electron has to bring for the parts at rest, with no barrier or resonance calculated, and a negative one means that the step gives out energy. Single points in PySCF, in a triple-zeta basis with diffuse functions (quadruple zeta for CCSD(T)), on ωB97X-D3(BJ) structures, with a shared spin–orbit shift and, unless the value is vertical, zero-point energy. A member may never have been made. Each ion has the lowest form that any start reached. Other isomers weren't searched for, and may lie lower. The check that follows covers only the members that are marked as within it. On 16 measured thresholds of dissociative ionisation (of halomethanes, three hydrides and three carbonyls), ωB97M-V is off by a mean of 0.25 eV (2.1%), which passes the limit of 3% that was set beforehand, as do its trends."], "members": [{"member": "e⁻ + SiF(NH3) → Si(NH3)⁺ + F + 2 e⁻", "ωB97M-V": 12.24, "PBE0-D3(BJ)": 12.25, "r²SCAN-D4": 12.44, "B2GP-PLYP-D3(BJ)": 12.22, "CCSD(T)": 12.3}, {"member": "e⁻ + SiF2(NH3) → SiF(NH3)⁺ + F + 2 e⁻", "ωB97M-V": 12.33, "PBE0-D3(BJ)": 12.33, "r²SCAN-D4": 12.49, "B2GP-PLYP-D3(BJ)": 12.35, "CCSD(T)": 12.43}, {"member": "e⁻ + SiF3(NH3) → SiF2(NH3)⁺ + F + 2 e⁻", "ωB97M-V": 12.24, "PBE0-D3(BJ)": 12.15, "r²SCAN-D4": 12.29, "B2GP-PLYP-D3(BJ)": 12.19, "CCSD(T)": 12.29}, {"member": "e⁻ + SiF4(NH3) → SiF3(NH3)⁺ + F + 2 e⁻", "ωB97M-V": 12.31, "PBE0-D3(BJ)": 12.19, "r²SCAN-D4": 12.32, "B2GP-PLYP-D3(BJ)": 12.25, "CCSD(T)": 12.35}], "agreement": {"margin": 0.05, "all methods": {"on_each_member's_sign": {"agree": 4, "disagree": 0}, "on_each_pair's_order": {"agree": 1, "disagree": 1, "too_close_to_tell": 4}}, "PBE0-D3(BJ) against ωB97M-V": {"on_each_member's_sign": {"agree": 4, "disagree": 0}, "on_each_pair's_order": {"agree": 2, "disagree": 1, "too_close_to_tell": 3}, "mean_difference": -0.05, "mean_absolute_difference_as_percent_of_the_mean_size": 0.4, "mean_absolute_difference_in_changes_between_members_as_percent_of_their_mean_size": 141.2}, "r²SCAN-D4 against ωB97M-V": {"on_each_member's_sign": {"agree": 4, "disagree": 0}, "on_each_pair's_order": {"agree": 1, "disagree": 1, "too_close_to_tell": 4}, "mean_difference": 0.105, "mean_absolute_difference_as_percent_of_the_mean_size": 0.9, "mean_absolute_difference_in_changes_between_members_as_percent_of_their_mean_size": 200.0}, "B2GP-PLYP-D3(BJ) against ωB97M-V": {"on_each_member's_sign": {"agree": 4, "disagree": 0}, "on_each_pair's_order": {"agree": 3, "disagree": 0, "too_close_to_tell": 3}, "mean_difference": -0.0275, "mean_absolute_difference_as_percent_of_the_mean_size": 0.3, "mean_absolute_difference_in_changes_between_members_as_percent_of_their_mean_size": 79.4}, "CCSD(T) against ωB97M-V": {"on_each_member's_sign": {"agree": 4, "disagree": 0}, "on_each_pair's_order": {"agree": 3, "disagree": 0, "too_close_to_tell": 3}, "mean_difference": 0.0625, "mean_absolute_difference_as_percent_of_the_mean_size": 0.5, "mean_absolute_difference_in_changes_between_members_as_percent_of_their_mean_size": 55.9}}}, {"quantity": "the threshold at 0 K of dissociative attachment, with the electron on what remains, in eV"}]}